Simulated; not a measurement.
{"formula": "Ba3Bi2", "space_group": "P-3m1", "property": "band gap under pressure", "method": {"name": "r²SCAN+rVV10, from cells of slightly less and more volume with the shape and atoms relaxed, at 0 K", "program": "dft", "known_error": "In our tests of r²SCAN on nine mostly stiff crystals without moments, the gap's dE/d ln V was on average 1.0 eV from the measured one and its dE/dP 7 meV per GPa, though a soft crystal's error per GPa can be many times that."}, "notes": ["The remaining notes are on the crystal's structure and ground state.", "The ground state's two gaps alone don't show whether spin–orbit coupling has inverted the bands.", "Without spin–orbit coupling, the gap in r²SCAN+rVV10 of a compound of Pb, Bi or Po can be far wider than the real one, as it is in PbTe and Bi₂Te₃.", "With spin–orbit coupling a gap in r²SCAN+rVV10 is usually too narrow, unless the bands are inverted, so it needn't be nearer the real one than the gap without."], "caution": "Some of these results are doubtful; see the notes after them.", "structure": {"cell": {"a": 5.972, "c": 7.439}, "sites": [["Ba", "1a", 0, 0, 0], ["Ba", "2d", "1/3", "2/3", 0.304], ["Bi", "2d", "1/3", "2/3", 0.7882]], "relaxed_in": "r²SCAN+rVV10", "starting_structure": "a calculated one from the Open Quantum Materials Database"}, "values": {"gap_slope_with_pressure_meV_per_GPa": -96.7, "gap_slope_with_log_volume_eV": 2.53, "least_direct_gap_slope_with_log_volume_eV": null, "hydrostatic_bulk_modulus_GPa": 26.2}, "ground_state": {"method": "r²SCAN+rVV10", "program": "dft", "energy_above_hull_meV_per_atom": 21, "band_gap_eV": 0.39, "band_gap_with_spin_orbit_eV": 0.22, "magnetic_order": "none"}, "notes_on_the_results": {"notes": ["With 1% less and more volume (steps of 0.01 in ln V), and the shape and atoms relaxed, the pressure changes by +0.27 and −0.26 GPa, which is a bulk modulus of 26.2 GPa. Each 1% of volume changes a by 0.26% and c by 0.48%.", "The r²SCAN+rVV10 gap changes by −26 meV when squeezed and by +25 meV when stretched, so dE/d ln V is 2.53 eV and dE/dP is −96.7 meV per GPa.", "The least direct gap changes by −27 meV when squeezed and by 0 meV when stretched. Those make no single slope. The squeezed side alone gives a dE/d ln V of 2.68 eV and the stretched side 0.00, and neither counts as a result.", "Spin–orbit coupling may invert the bands, and these values, which leave it out, could then be far off.", "The remaining notes are on the crystal's structure and ground state.", "The crystal lies 21 meV per atom above another structure of this formula, one built by analogy with a form of Ba₃P₂, in space group I-42d."]}, "run_times": {"this_property": ["r²SCAN+rVV10 relaxation in a fixed cell, 7 runs (5 atoms, 240 k-points): from 5 s (1 step) to 9 s (3 steps) on 16 vCPUs (AMD EPYC), summing to 49 s.", "r²SCAN+rVV10 single point with band energies, 3 runs (5 atoms, 135 k-points, bands at 36 k-points): 10 to 15 s each on 4 vCPUs (AMD EPYC), summing to 37 s.", "Together these used 16 vCPU-minutes."]}}